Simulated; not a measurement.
{"formula": "Rb2Na3I5", "space_group": "C2/m", "property": "effective masses", "method": {"name": "r²SCAN+rVV10 without spin–orbit coupling or phonons, as the bare bands' conductivity masses, averaged over each edge's carriers at 300 K", "program": "The DFT code and BoltzTraP2 26.3.1", "known_error": "In our tests against HSE06 with spin–orbit coupling, r²SCAN's mean masses were 8% off for the electrons of 12 semiconductors and 13% off for the holes of nine, which were mostly too light."}, "notes": ["A carrier's mass is the harmonic mean over directions.", "The distance to the next band is the least at one k-point, among the states within 0.1 eV of the edge.", "Spin–orbit coupling on its heavy atoms can change the masses markedly.", "The remaining notes are on the crystal's structure and ground state.", "The gap of a halide in r²SCAN+rVV10 is typically 25 to 35% too narrow, by our tests.", "With spin–orbit coupling a gap in r²SCAN+rVV10 is usually too narrow, so it needn't be nearer the real one than the gap without."], "values": {"electron_mass_mₑ": 0.33, "electron_masses_by_direction_mₑ": {"along b": 0.32, "at 5° from a": 0.33, "at 5° from the normal to the ab plane": 0.34}, "electron_density_of_states_mass_mₑ": 0.32, "effective_density_of_conduction_states_at_300_K_per_cm3": 4.6e+18, "conduction_bottom_at": "Γ", "distance_to_the_next_conduction_band_eV": 1.22, "hole_mass_mₑ": 1.8, "hole_masses_by_direction_mₑ": {"at 15° from c": 0.79, "at 15° from the normal to the bc plane": 3.4, "along b": 8.2}, "hole_density_of_states_mass_mₑ": 2.3, "effective_density_of_valence_states_at_300_K_per_cm3": 8.6e+19, "valence_top_at": "Γ", "distance_to_the_next_valence_band_eV": 0.06}, "structure": {"cell": {"a": 16.89, "b": 4.74, "c": 12.089, "beta": 125.18}, "sites": [["Rb", "4i", 0.1711, 0, 0.767], ["Na", "2a", 0, 0, 0], ["Na", "4i", 0.3862, 0, 0.6256], ["I", "2d", 0, 0.5, 0.5], ["I", "4i", 0.1942, 0, 0.3079], ["I", "4i", 0.4116, 0, 0.0832]], "relaxed_in": "r²SCAN+rVV10", "starting_structure": "a calculated one from the Alexandria database"}, "ground_state": {"method": "r²SCAN+rVV10", "program": "dft", "energy_above_hull_meV_per_atom": 22, "magnetic_order": "none"}, "run_times": {"this_property": ["r²SCAN+rVV10 single point with band energies, 6 runs (10 atoms, 24 k-points): from 6 s (bands at 43 k-points) to 27 s (bands at 320 k-points) on 16 vCPUs (Intel Xeon), summing to 94 s.", "BoltzTraP2, band interpolation and Boltzmann transport (10 atoms, 8 bands, 575 irreducible k-points): 21 s on 4 vCPUs (AMD EPYC).", "Together these used 26 vCPU-minutes."]}}